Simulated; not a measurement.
{"film": "amorphous Ga–Zn oxide (Ga:Zn = 1:5)", "defect": "one added H", "method": "Plane-wave PAW DFT in VASP 6.6.1, with the potentials In_d, Ga_d_GW, Zn, O and H, at 450 eV, in a periodic amorphous cell of about 72 metal atoms, made self-consistent at the one k-point (¼, ¼, ¼). Each run begins with a rough one in PBEsol, which in a charged cell gives a BRMIX warning, as it starts from neutral atoms. Every run is a single point at a structure that r²SCAN relaxed in our DFT code, in a cell that a learned potential had quenched. A defect's structure is a minimum from a search about one site. It needn't be the lowest there, nor its charge the stable one. The cell has one defect for about 100 O, and a uniform background cancels any charge. Its O are matched to the perfect film's by the least movement, which also names any vacant site, and a distance from the defect is from the nearest of that site and its H. r²SCAN and LAK are meta-GGAs, and HSE06 is a screened hybrid. A shift is a core electron's binding energy, as XPS sees it, less its element's mean in the perfect cell. An initial-state shift has no hole, and is that of the depth of r²SCAN's 1s level, for the metals too. A shift with the hole comes from the cost in total energy of taking an electron from one atom's O 1s, In 3d, Ga 2p or Zn 2p shell and out of the cell, while the valence electrons relax, without spin, and the atoms and the other core electrons are held. That cost less the 1s level's depth is set against its mean over eight O, or two atoms of that metal, drawn at random from the perfect cell, and the difference is added to the initial-state shift. A defect's cell is aligned with the perfect one on the levels of the half of the atoms that lie furthest from the defect. The atoms described are any hydroxyl's O, the nearest metal to any H on metal and, where electrons are trapped, the nearby metal or pair of metals whose spheres gain most s electrons in r²SCAN. Beside an H, those must also match the metals that hold the electrons in our DFT code. If that leaves no O or no metal, the most changed one is added, which is that within 4 Å whose 1s level the defect moves most, up or down. In, Ga and Zn count as bonded to O within 2.65, 2.35 and 2.5 Å, and to H within 2.45, 2.2 and 2.25, and H to O within 1.3.", "film's_making": "The film is modelled by 7 cubic, periodic and stoichiometric cells of 150 atoms, with no surface and no hydrogen of their own. A learned potential cooled each from a melt, at 30 K/ps from 1,900 to 700 K, at no pressure. Most compositions were cooled more slowly, but those like this one then tend to crystallise. 1 more of this film's cells was dropped for beginning to crystallise. r²SCAN relaxed the cells to zero pressure, though a cube keeps a shear stress of about 1 GPa, and aged them: it put a vacancy (neutral, and +2) or a proton at each O, or a hydride beside each metal atom, relaxed, undid that and relaxed again, and kept any form that was over 0.04 eV lower with no O–O or metal–metal bond. A wider search can still find lower ones. A sputtered or ALD film isn't made so, and its structure may differ.", "known_errors": "An initial-state shift can have the wrong sign beside a defect: in our first 450 or so defects, r²SCAN's hole added 0.4 to 1.0 eV at a hydroxyl, and took 0.3 to 1.0 eV from a metal with trapped electrons, 0.2 ± 0.1 from a hydride's metal and 0.1 ± 0.2 from an O beside a vacancy. Beside a charged defect that was alone, with no free carriers, the shifts would be roughly 0.2 eV higher for each positive charge and lower for each negative one, which can be 100% of them, and that isn't added. The few drawn atoms leave the zero of the shifts with a hole unsure by about 0.04 eV, or 8% of a shift of 0.5 eV. In five defects' cells, a cutoff of 600 eV or four k-points moved r²SCAN's shifts by at most 0.01 eV, or 2% of their mean size. Between gases, such shifts were within about 5% of those of PySCF with all electrons, though each metal had only two or three gases. No larger cell was tried, and no second code has repeated a film.", "lab_check": "Against hydroxyls' measured O 1s shifts in eight crystalline hydroxides and oxyhydroxides, r²SCAN's were 14% (0.16 eV) off on average, mostly too small, which passes our bar of 25%. LAK's and HSE06's were 12% off. In amorphous InGaZnO₄, ZnGa₂O₄ and ZnAl₂O₄, seven separations of O 1s from a metal's line, less the same in that metal's own oxide, were 92% (0.23 eV) off in r²SCAN, which misses that bar, though the sources themselves scatter by 0.1 to 0.3 eV. The shifts of metal–metal bonds in GaSe and InSe had the right sign and were 33% too small, but are too few for a test. No shift at a vacancy or a hydride was checked.", "series": "XPS shifts: added H atoms in amorphous Ga–Zn oxide (Ga:Zn = 1:5)", "cell": {"name": "cell 7, site 147", "atoms_with_no_defect": "Ga12 Zn60 O78", "side_Å": 12.29, "film's_density_g/cm³": 5.27}, "charge": "+1", "hydrogen_is": "a hydroxyl", "atoms_within_4_Å_of_the_defect_or_described_below,_by_their_numbers_in_this_cell,_xyz_in_Å": "H 150: 0.00 0.00 0.00; O 102: 0.05 -0.98 0.12; O 73: -0.92 1.50 -0.50; Zn 35: -2.02 -1.13 0.63; Ga 4: 1.54 -1.46 1.25; Zn 17: 0.19 -1.80 -1.90; Ga 9: -1.65 0.64 -1.95; Zn 57: 0.49 2.75 -0.32; O 137: 2.16 1.95 0.25; O 148: -2.77 -0.54 -1.09; O 115: -0.39 -0.24 -3.01; Zn 61: -2.38 1.78 0.84; O 147: -2.35 0.21 2.02; O 85: 1.23 -0.79 2.91; O 77: 3.11 -1.03 0.38; Zn 68: -0.80 -0.09 3.33; O 131: 1.94 -2.56 -1.71; Ga 6: 3.23 -1.29 -1.43; O 126: -1.26 -3.01 -2.07; O 109: 0.09 1.62 3.58; O 149: 1.51 -3.24 1.70; O 133: 3.37 0.51 -2.07", "atoms": [{"line": "O 1s of atom 102", "is": "a hydroxyl's O", "neighbours_(and_how_many_O_each_metal_has)": "Ga at 1.93 Å (4 O), Zn at 2.13 Å (4 O), Zn at 2.19 Å (4 O); H at 0.993 Å", "from_the_defect_Å": 0.99, "in_the_perfect_film": "Ga at 1.82 Å (4 O), Zn at 1.94 Å (4 O), Zn at 1.96 Å (4 O)", "moved_from_there_Å": 0.28, "initial-state_shift_in_r²SCAN_eV": 1.54, "of_which_the_change_from_the_perfect_film_eV": 1.82, "shift_with_the_hole_eV": {"r²SCAN": 2.18, "LAK": 2.35, "HSE06": 2.28}}, {"line": "Zn 2p of atom 17", "is": "the most changed metal within 4 Å", "neighbours": "O at 1.90, 1.92, 2.00 and 2.19 Å; nearest metal Ga at 3.06 Å", "from_the_defect_Å": 2.63, "in_the_perfect_film": "O at 1.92, 1.96, 1.96 and 2.06 Å; nearest metal Ga at 3.03 Å", "moved_from_there_Å": 0.16, "initial-state_shift_in_r²SCAN_eV": 0.4, "of_which_the_change_from_the_perfect_film_eV": 0.57, "shift_with_the_hole_eV": {"r²SCAN": 0.48, "LAK": 0.48, "HSE06": 0.52}}], "other_atoms_within_4_Å": {"columns": "the atom (and its neighbours), its distance from the defect in Å, its initial-state shift in r²SCAN, and the change in that from the perfect film, in eV", "rows": ["O 73 (GaZn2) 1.83 0.20 0.42", "Zn 35 (4 O) 2.40 0.22 0.52", "Ga 4 (4 O) 2.46 0.19 0.48", "Ga 9 (4 O) 2.64 0.09 0.20", "Zn 57 (4 O) 2.81 -0.27 0.10", "O 137 (GaZn2) 2.92 -0.52 0.01", "O 148 (GaZn2) 3.02 -0.25 0.13", "O 115 (Ga2Zn) 3.05 0.78 0.15", "Zn 61 (4 O) 3.09 -0.07 0.17", "O 147 (Zn4) 3.10 0.35 0.12", "O 85 (GaZn3) 3.26 0.17 0.10", "O 77 (Ga2Zn) 3.30 0.05 0.17", "Zn 68 (4 O) 3.43 0.24 0.09", "O 131 (GaZn3) 3.64 0.47 0.24", "Ga 6 (4 O) 3.76 0.29 0.08", "O 126 (Zn4) 3.87 -0.07 0.14", "O 109 (Zn4) 3.93 -0.13 0.04", "O 149 (GaZn2) 3.96 -0.04 0.12", "O 133 (Ga3) 3.98 0.29 0.00"]}, "initial-state_shifts_in_r²SCAN_of_the_cell's_77_O_other_than_a_hydroxyl's": {"mean_change_from_the_perfect_film_of_the_12_within_4_Å_eV": 0.14, "greatest_eV": {"here": 0.78, "at_the_same_sites_in_the_perfect_film": 0.79}, "number_over_+0.8_eV": {"here": 0, "at_the_same_sites_in_the_perfect_film": 0}}, "rough_addition_to_the_shifts_beside_the_defect_if_it_were_alone,_with_no_background_or_free_carriers,_as_a_point_charge_in_the_film's_calculated_static_permittivity_eV": 0.24, "mean_seconds_for_one_hole_on_16_vCPUs,_with_the_last_two_starting_from_r²SCAN's_orbitals": {"the start in PBEsol": 192, "r²SCAN": 218, "LAK": 271, "HSE06": 2094}, "run_times": ["r²SCAN ground state, with core levels and field gradients, in VASP, 2 runs (150 to 151 atoms): 323 to 501 s each on 16 vCPUs (AMD EPYC, Intel Xeon).", "single points with a core hole in r²SCAN, then LAK, then HSE06, in VASP, 2 runs (151 atoms): 2,756 to 2,797 s each on 16 vCPUs (AMD EPYC).", "LAK ground state, with core levels and field gradients, in VASP (151 atoms): 633 s on 16 vCPUs (AMD EPYC).", "HSE06 ground state, with core levels and field gradients, in VASP (151 atoms): 2,960 s on 16 vCPUs (AMD EPYC)."]}